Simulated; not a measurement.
{"formula": "NaLiCO3", "space_group": "P-62m", "property": "phonon spectrum", "method": {"name": "harmonic phonons by finite displacements in r²SCAN", "program": "Our DFT code for the forces and phonopy 4.13 for the interpolation, with our own scripts for the force constants and sums", "known_error": "In our tests of r²SCAN, 11 of 136 crystals with a measured structure had an imaginary mode, and in 7 crystals whose lowest mode was at 20i to 73i cm⁻¹, VASP's lay within 9 cm⁻¹ of it."}, "notes": ["The force constants are from frozen waves at 6 distinct wavevectors, on a superlattice that is at least 13 Å across.", "The LO–TO splitting is from Born charges and ε∞ found by perturbation theory in our DFT code with r²SCAN.", "The optical frequencies at Γ are without the shift of the longitudinal modes.", "The zone's boundary is listed only where a wave doubles the cell.", "The dispersion's lines are in the reciprocal axes of the conventional cell, and run from Γ up to the wave that doubles the primitive cell. A point with * is interpolated, which is least sure for the lowest branches, and can make a real mode imaginary. At ζ = 0 the longitudinal modes have their shift for that direction.", "A negative frequency is an imaginary one.", "The remaining notes are on the crystal's structure and ground state.", "The gap in r²SCAN is typically 20 to 30% too narrow, by our tests."], "caution": "Some of these results are doubtful; see the notes after them.", "values": {"has_imaginary_modes": true, "most_imaginary_frequency_cm-1": -58, "most_imaginary_at": "Γ", "highest_frequency_cm-1": 1589, "optical_frequencies_at_gamma_cm-1": [-58, 43, 43, 110, 110, 146, 148, 152, 161, 162, 162, 171, 171, 197, 197, 208, 214, 214, 215, 215, 215, 232, 232, 251, 360, 361, 361, 398, 398, 462, 502, 502, 542, 698, 698, 712, 712, 731, 731, 845, 845, 874, 1098, 1104, 1106, 1442, 1442, 1498, 1498, 1565, 1565], "highest_longitudinal_frequency_at_gamma_cm-1": 1589, "frequencies_at_zone_boundary_cm-1": {"M": [-31, 36, 45, 80, 94, 108, 109, 114, 119, 136, 140, 152, 157, 166, 172, 173, 177, 179, 184, 196, 214, 215, 216, 225, 241, 259, 261, 360, 361, 361, 404, 425, 465, 500, 543, 549, 698, 701, 719, 722, 725, 727, 845, 845, 874, 1098, 1105, 1105, 1458, 1460, 1483, 1561, 1574, 1589], "A": [82, 119, 119, 121, 124, 124, 155, 161, 161, 168, 169, 188, 188, 192, 192, 210, 218, 218, 220, 238, 246, 246, 253, 253, 280, 288, 288, 384, 384, 401, 404, 404, 455, 495, 495, 512, 694, 694, 709, 709, 724, 724, 870, 872, 900, 1097, 1101, 1103, 1438, 1438, 1447, 1447, 1451, 1451], "L": [98, 113, 119, 121, 127, 136, 144, 152, 152, 154, 166, 172, 175, 184, 194, 223, 229, 235, 238, 240, 241, 243, 252, 257, 266, 284, 287, 385, 388, 393, 402, 404, 458, 492, 507, 515, 694, 694, 713, 715, 718, 720, 870, 871, 900, 1097, 1102, 1102, 1431, 1434, 1451, 1451, 1451, 1455]}, "dispersion_cm-1": {"(ζ, 0, 0)": {"ζ = 0": [-58, 0, 0, 0, 43, 43, 110, 110, 146, 148, 152, 161, 162, 167, 171, 171, 197, 206, 208, 214, 215, 215, 215, 218, 232, 251, 252, 360, 361, 361, 398, 427, 462, 502, 542, 553, 699, 699, 712, 712, 731, 732, 845, 845, 874, 1098, 1104, 1106, 1442, 1488, 1498, 1554, 1565, 1589], "ζ = 1/4*": [-23, 32, 40, 45, 50, 83, 112, 114, 129, 143, 148, 156, 159, 161, 171, 172, 183, 191, 193, 214, 215, 216, 218, 225, 235, 254, 257, 360, 361, 361, 400, 427, 463, 501, 545, 549, 698, 700, 715, 716, 728, 731, 845, 845, 874, 1098, 1104, 1106, 1447, 1477, 1489, 1558, 1570, 1589], "ζ = 1/2": [-31, 36, 45, 80, 94, 108, 109, 114, 119, 136, 140, 152, 157, 166, 172, 173, 177, 179, 184, 196, 214, 215, 216, 225, 241, 259, 261, 360, 361, 361, 404, 425, 465, 500, 543, 549, 698, 701, 719, 722, 725, 727, 845, 845, 874, 1098, 1105, 1105, 1458, 1460, 1483, 1561, 1574, 1589]}, "(ζ, ζ, 0)": {"ζ = 0": [-58, 0, 0, 0, 43, 43, 110, 110, 146, 148, 152, 161, 162, 167, 171, 171, 197, 206, 208, 214, 215, 215, 215, 218, 232, 251, 252, 360, 361, 361, 398, 427, 462, 502, 542, 553, 699, 699, 712, 712, 731, 732, 845, 845, 874, 1098, 1104, 1106, 1442, 1488, 1498, 1554, 1565, 1589], "ζ = 1/3*": [-33, 41, 41, 55, 108, 108, 117, 117, 128, 128, 139, 157, 160, 168, 168, 173, 173, 174, 193, 193, 214, 214, 216, 220, 226, 265, 265, 360, 361, 361, 415, 415, 468, 502, 544, 544, 699, 699, 721, 723, 725, 725, 845, 845, 874, 1098, 1105, 1105, 1463, 1467, 1467, 1571, 1571, 1584], "ζ = 1/2": [-31, 36, 45, 80, 94, 108, 109, 114, 119, 136, 140, 152, 157, 166, 172, 173, 177, 179, 184, 196, 214, 215, 216, 225, 241, 259, 261, 360, 361, 361, 404, 425, 465, 500, 543, 549, 698, 701, 719, 722, 725, 727, 845, 845, 874, 1098, 1105, 1105, 1458, 1460, 1483, 1561, 1574, 1589]}, "(0, 0, ζ)": {"ζ = 0": [-58, 0, 0, 0, 43, 43, 110, 110, 146, 148, 152, 161, 162, 162, 171, 171, 197, 197, 208, 214, 214, 215, 215, 232, 232, 251, 252, 361, 361, 398, 398, 451, 462, 502, 502, 542, 699, 699, 712, 712, 731, 731, 845, 852, 883, 1098, 1104, 1106, 1442, 1442, 1498, 1498, 1565, 1565], "ζ = 1/4": [-14, 52, 52, 127, 127, 141, 141, 149, 156, 156, 167, 167, 187, 191, 192, 192, 202, 202, 219, 224, 224, 232, 236, 236, 245, 245, 260, 381, 381, 395, 395, 425, 456, 499, 499, 525, 696, 696, 710, 710, 727, 727, 859, 863, 892, 1097, 1102, 1105, 1434, 1434, 1468, 1468, 1515, 1515], "ζ = 1/2": [82, 119, 119, 121, 124, 124, 155, 161, 161, 168, 169, 188, 188, 192, 192, 210, 218, 218, 220, 238, 246, 246, 253, 253, 280, 288, 288, 384, 384, 401, 404, 404, 455, 495, 495, 512, 694, 694, 709, 709, 724, 724, 870, 872, 900, 1097, 1101, 1103, 1438, 1438, 1447, 1447, 1451, 1451]}}, "density_of_states": {"bin_width_cm-1": 100, "percent_of_modes": [5, 26, 19, 6, 7, 4, 4, 7, 5, 0, 2, 4, 0, 0, 8, 3], "percent_imaginary": 0.3}, "mean_frequency_cm-1": null, "zero_point_energy_meV_per_atom": null, "vibrational_entropy_J_per_K_mol_atoms": null, "isochoric_heat_capacity_J_per_K_mol_atoms": null}, "structure": {"cell": {"a": 8.305, "c": 3.316}, "sites": [["Na", "3f", 0.3476, 0, 0], ["Li", "3g", 0.7129, 0, 0.5], ["C", "1a", 0, 0, 0], ["C", "2d", "1/3", "2/3", 0.5], ["O", "3f", 0.8452, 0, 0], ["O", "6k", 0.2374, 0.4879, 0.5]], "relaxed_in": "r²SCAN", "starting_structure": "a calculated one from the Open Quantum Materials Database"}, "ground_state": {"method": "r²SCAN", "program": "our DFT code", "energy_above_hull_meV_per_atom": 13, "magnetic_order": "none"}, "notes_on_the_results": {"notes": ["There are imaginary modes at 3 of the 6 wavevectors that were calculated. The lowest calculated mode is 58i cm⁻¹ at Γ. It has 74% of its kinetic energy on O and 19% on Na, and moves the atoms mostly perpendicular to c. O moves furthest. So the crystal would distort at 0 K, unless zero-point motion prevents it. Heat can make such a structure stable, which harmonic phonons can't show.", "The sums over the modes don't count as values, since they need every mode to be real. With every imaginary mode, which is 0.3% of all, taken as a real one of the same size, the sums over the zone give a mean frequency of 514 cm⁻¹, a zero-point energy of 95.6 meV per atom, and at 298 K an entropy of 18.3 and a heat capacity of 16.4 J/(K·mol of atoms). The lowest gap in the spectrum runs from 289 to 360 cm⁻¹.", "The remaining notes are on the crystal's structure and ground state.", "The crystal lies 13 meV per atom above another structure of this formula, a measured one (COD 2004377) in space group P1."]}, "run_times": {"this_property": ["Our DFT code, r²SCAN single point (18 atoms, 96 k-points): 13 s on 4 vCPUs (AMD EPYC).", "Our DFT code, r²SCAN single point, 75 runs: from 6 s (18 atoms, 96 k-points) to 29 s (72 atoms, 24 k-points) on 16 vCPUs, summing to 19 min.", "Our DFT code, r²SCAN DFPT permittivity and Born charges with their ground state (18 atoms, 63 k-points, further k-points of its own for the field's response): 12 s on 16 vCPUs (AMD EPYC).", "phonopy, phonon spectrum and thermal properties from given force constants (18 atoms): 5 s on 4 vCPUs (AMD EPYC).", "phonopy, phonon density of states from given force constants (18 atoms): 3 s on 4 vCPUs (AMD EPYC).", "phonopy, phonon dispersion from given force constants (18 atoms): 2 s on 4 vCPUs (AMD EPYC).", "Together these used 5.1 vCPU-hours."]}}